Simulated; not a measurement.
{"formula": "Cu6Sn5", "space_group": "C2/c", "property": "relaxed structure and ground state", "method": {"name": "MS2", "program": "VASP 6.6.1", "in_general": "The crystal is relaxed with density functional theory in VASP, a plane-wave PAW code, using MS2, a meta-GGA functional, with spin. DFT starts from a learned potential's guess (PET-MAD or PET-OMat) where that lies near the starting structure, and from the starting structure too where the guess goes far. A few collinear magnetic orders are tried wherever a moment survives, and the relaxation keeps the starting symmetry unless such an order lowers it. All this is at 0 K, for perfectly ordered crystals, without zero-point energy, spin–orbit coupling, a Hubbard U or long-range dispersion forces. VASP gives the energies, forces and stresses, and our own optimiser moves the atoms and the cell, with the stress corrected for the finite cutoff. In our tests, runs on one structure settled in states up to 0.17 eV per atom apart, and volumes were up to 8% too small."}, "structure": {"cell": {"a": 10.995, "b": 7.294, "c": 9.801, "beta": 98.32}, "sites": [["Cu", "4a", 0, 0, 0], ["Cu", "4e", 0, 0.1603, 0.25], ["Cu", "8f", 0.1014, 0.4718, 0.2042], ["Cu", "8f", 0.1929, 0.0039, 0.8899], ["Sn", "4e", 0, 0.7995, 0.25], ["Sn", "8f", 0.1082, 0.3372, 0.4712], ["Sn", "8f", 0.2133, 0.1552, 0.1424]], "relaxed_in": "MS2", "starting_structure": "a measured one from the Crystallography Open Database", "before_relaxation": {"space_group": "C2/c", "cell": {"a": 11.036, "b": 7.288, "c": 9.841, "beta": 98.81}, "sites": [["Cu", "4a", 0, 0, 0], ["Cu", "4e", 0, 0.1667, 0.25], ["Cu", "8f", 0.1, 0.4862, 0.2], ["Cu", "8f", 0.1959, 0.0069, 0.8917], ["Sn", "4e", 0, 0.8057, 0.25], ["Sn", "8f", 0.1083, 0.3472, 0.4666], ["Sn", "8f", 0.2116, 0.1667, 0.1442]]}}, "values": {"volume_Å3_per_atom": 17.68, "density_g_per_cm3": 8.33, "formation_energy_eV_per_atom": -0.041, "band_gap_eV": 0.0, "magnetic_order": "none"}, "measured": ["Measured at an unlisted temperature: a = 11.036 Å, b = 7.288 Å, c = 9.841 Å and β = 98.81° (Larsson et al., Acta Crystallographica B, 1994; COD 2101211). The relaxed volume is 0.6% smaller. In the measured cell, the relaxed fractional coordinates put every atom within 0.12 Å of its measured place."], "notes_on_the_results": {"notes": ["Relaxed Cu₆Sn₅: space group C2/c, 22 atoms in the primitive cell, 17.68 Å³ per atom, 8.33 g/cm³", "Neighbours: Cu1 has 4 Cu (2 at 2.52 and 2 at 2.71 Å) and 6 Sn (2 at 2.76, 2 at 2.79 and 2 at 2.85 Å). Cu2 has 6 Cu (2 at 2.60, 2 at 2.64 and 2 at 2.71 Å) and 5 Sn (1 at 2.63, 2 at 2.65 and 2 at 2.71 Å). Cu3 and Cu4 have 3 Cu at 2.52 to 2.64 Å and 6 Sn at 2.68 to 2.84 Å. Sn1 has 7 Cu at 2.63 to 2.85 Å and 4 Sn (2 at 3.29 and 2 at 3.35 Å). Sn2 and Sn3 have 7 Cu at 2.65 to 2.84 Å and 3 Sn at 3.29 to 3.35 Å.", "Formation energy: −0.041 eV per atom, from fcc Cu (space group Fm-3m) and white Sn (space group I4_1/amd; MS2 puts this form 101 meV per atom lower than grey Sn).", "Magnetism: no moments. No lower state came from starting with parallel spins.", "Band gap (MS2): none, so it is a metal. The density of states at the Fermi level, averaged over about 0.1 eV, is 0.32 per eV per atom."]}, "run_times": {"this_calculation": ["The learned potential PET-MAD, first guess at the structure, which DFT may not use (22 atoms): 21 s on 4 vCPUs (Intel Xeon).", "VASP, MS2 single point, 4 runs (22 atoms): from 13 min (18 k-points, spin-polarised, light settings) to 28 min (128 k-points) on 16 vCPUs, summing to 80 min.", "The learned potential PET-OMat, finite-difference Hessian to precondition DFT's relaxation, 2 runs (22 atoms): 10 s each on 4 vCPUs (AMD EPYC).", "VASP, MS2 relaxation (22 atoms, 48 k-points, 5 steps): 63 min on 16 vCPUs (AMD EPYC).", "VASP, MS2 relaxation (22 atoms, 128 k-points, 4 steps): 48 min on 32 vCPUs (AMD EPYC).", "VASP, MS2 single point with band energies (22 atoms, 120 k-points, bands at 103 k-points): 34 min on 32 vCPUs (Intel Xeon).", "Together these used 82 vCPU-hours."]}}